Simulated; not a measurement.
{"formula": "LiPbBiCl6", "space_group": "P-31c", "property": "orbital make-up of the electronic states", "method": {"name": "r²SCAN+rVV10, with Löwdin's projections of the states", "program": "our DFT code", "known_error": "In our tests on 61 crystals, our DFT code and VASP agreed within 0.05 eV on a centre and 1 point on a share nine times in ten, but another choice of orbitals often changes a share by 10 to 60% of itself, and typically moves a centre by 0.1 eV, or by 0.3 for an early metal's d and 0.7 for a metal's p."}, "notes": ["Our DFT code projects the states on free atoms' orbitals, made orthogonal by Löwdin's method, and our own script averages over energy, so counts and shares are approximate.", "A shell's centre is the mean energy of the middle 80% of its filled states, over all its element's atoms, and its marks are the means around their 10% and 90% points. Its count includes its share of the bonds, so a formally empty shell has one too.", "Energies are from the valence-band top, and states are counted down to −17 eV. A shell may have gaps between its marks, so its centre is a mean and needn't be a level. Weight in a distant band can pull a mark far out, and the centre too.", "The shares of the highest filled and the lowest empty state are means over any states that are degenerate with them. Those within 0.3 eV can differ, since a flatter band nearby can outweigh that state.", "The rest of the states lies in shells that aren't named, such as most elements' outer s, or in no orbital, as between the atoms. Most metals' empty p shells aren't projected on, so their neighbours' counts and shares take in part of that weight.", "These states are calculated without spin–orbit coupling, which would split Bi 6p and Pb 6p.", "The remaining notes are on the crystal's structure and ground state.", "Without spin–orbit coupling, the gap in r²SCAN+rVV10 of a compound of Pb, Bi or Po can be far wider than the real one, as it is in PbTe and Bi₂Te₃.", "With spin–orbit coupling a gap in r²SCAN+rVV10 is usually too narrow, so it needn't be nearer the real one than the gap without."], "values": {"filled_shells": {"Pb 6s": {"electrons_per_atom": 2.0, "centre_eV": -6.21, "lower_mark_eV": -7.9, "upper_mark_eV": -0.8}, "Pb 6p": {"electrons_per_atom": 1.2, "centre_eV": null, "lower_mark_eV": null, "upper_mark_eV": -2.1}, "Bi 6s": {"electrons_per_atom": 2.0, "centre_eV": -9.2, "lower_mark_eV": -13.2, "upper_mark_eV": -1.6}, "Bi 6p": {"electrons_per_atom": 1.8, "centre_eV": null, "lower_mark_eV": null, "upper_mark_eV": -2.8}, "Cl 3p": {"electrons_per_atom": 5.5, "centre_eV": -2.13, "lower_mark_eV": -3.7, "upper_mark_eV": -1.0}}, "shares_within_0.3_eV_of_the_valence_band_top_percent": {"Cl 3p": 77, "Bi 6s": 11, "Pb 6s": 10, "Pb 6p": 1, "the rest": 1}, "shares_within_0.3_eV_of_the_conduction_band_bottom_percent": {"Bi 6p": 42, "Pb 6p": 32, "Cl 3p": 13, "the rest": 12}, "shares_of_the_highest_filled_state_percent": {"Cl 3p": 77, "Bi 6s": 12, "Pb 6s": 11, "the rest": 1}, "shares_of_the_lowest_empty_state_percent": {"Bi 6p": 46, "Pb 6p": 30, "Cl 3p": 12, "the rest": 12}}, "structure": {"cell": {"a": 6.731, "c": 12.445}, "sites": [["Li", "2c", "1/3", "2/3", 0.25], ["Pb", "2b", 0, 0, 0], ["Bi", "2d", "2/3", "1/3", 0.25], ["Cl", "12i", 0.0174, 0.3645, 0.1298]], "relaxed_in": "r²SCAN+rVV10", "starting_structure": "a calculated one from the Alexandria database"}, "ground_state": {"method": "r²SCAN+rVV10", "program": "our DFT code", "energy_above_hull_meV_per_atom": 25, "magnetic_order": "none"}, "notes_on_the_results": {"notes": ["Part of Pb 6p lies far down, among the s bands, which pull its lower mark down to −14.5 eV, and can pull its centre too, which comes out at −4.80 eV, so neither is given as a value.", "Part of Bi 6p lies far down, among the s bands, which pull its lower mark down to −14.5 eV, and can pull its centre too, which comes out at −5.03 eV, so neither is given as a value."]}, "run_times": {"this_property": ["Our DFT code, r²SCAN+rVV10 single point with density of states (18 atoms, 75 k-points, 500-point k-mesh for the density of states): 43 s on 16 vCPUs (Intel Xeon)."]}}